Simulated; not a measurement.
{"formula": "AgBi2VO6", "space_group": "R3", "property": "dielectric response", "method": {"name": "r²SCAN perturbation theory, at 0 K", "program": "dft", "known_error": "In our tests of r²SCAN on salts of Pb or Bi, without spin–orbit coupling, the static permittivity was typically 17% from the measured one and up to 68% (12 crystals), and no electronic permittivity under 10 was compared with a measurement."}, "notes": ["r²SCAN can greatly overstate the polar distortion of a salt of Pb or Bi, and the frequencies and the static permittivity may then be well off.", "The indices and the reflectance, at normal incidence, hold well below the gap and above the vibrations, and the polarisability is by Clausius and Mossotti's relation. A single permittivity is a mean over directions, and the single index and the reflectance follow from the mean electronic permittivity. The principal indices are listed lowest first, and the birefringence is their spread.", "Tensors have x along a and y in the plane of a and b, and a Born tensor is that of the atom at its site's listed position, with a row for each direction of the field. An element's sites are numbered in the structure's order.", "The listed frequencies are harmonic, at Γ and transverse, with each degenerate set given once. Stability away from Γ wasn't calculated.", "The static permittivity is for a cell that keeps its shape, so it leaves out any part from a piezoelectric strain.", "The remaining notes are on the crystal's structure and ground state.", "r²SCAN puts Cu's and Ag's filled d levels too high, so such a compound's gap is typically 0.8 to 1.5 eV too narrow, and can close.", "With spin–orbit coupling a gap in r²SCAN is usually too narrow, so it needn't be nearer the real one than the gap without."], "caution": "Some of these results are doubtful; see the notes after them.", "values": {"static_permittivity": 33.4, "electronic_permittivity": 7.12, "ionic_permittivity": 26.3, "refractive_index": 2.67, "principal_refractive_indices": [2.413, 2.786, 2.786], "birefringence": 0.373, "reflectance_below_the_gap": 0.207, "electronic_polarisability_Å3_per_formula_unit": 22.4, "static_permittivity_tensor": [[41.4, 0, 0], [0, 41.4, 0], [0, 0, 17.4]], "electronic_permittivity_tensor": [[7.76, 0, 0], [0, 7.76, 0], [0, 0, 5.82]], "born_charges_e": [{"site": "Ag", "mean": 1.36, "tensor": [[1.66, -0.01, 0], [0.01, 1.66, 0], [0, 0, 0.76]]}, {"site": "Bi1", "mean": 4.47, "tensor": [[4.13, -0.05, 0], [0.05, 4.13, 0], [0, 0, 5.15]]}, {"site": "Bi2", "mean": 4.87, "tensor": [[5.65, 0.23, 0], [-0.23, 5.65, 0], [0, 0, 3.3]]}, {"site": "V", "mean": 5.57, "tensor": [[6.48, -0.4, 0], [0.4, 6.48, 0], [0, 0, 3.77]]}, {"site": "O1", "mean": -2.74, "tensor": [[-3.1, 1.21, -0.66], [1.04, -2.69, 0.04], [-0.59, 0.14, -2.44]]}, {"site": "O2", "mean": -2.68, "tensor": [[-1.93, 0.84, 0.88], [0.86, -4.23, -0.52], [0.94, -0.56, -1.89]]}], "infrared_active_frequencies_cm-1": [47, 83, 98, 118, 135, 173, 199, 200, 270, 276, 359, 413, 430, 444, 461, 582, 618, 721], "permittivity_that_each_adds": [0.32, 1.64, 0.15, 2.74, 10.4, 1.43, 0.6, 3.74, 1.36, 0.48, 0.47, 0.72, 0.26, 0.01, 0.42, 0.1, 1.41, 0.07], "other_optical_frequencies_cm-1": [], "highest_polar_longitudinal_frequency_cm-1": 740}, "structure": {"cell": {"a": 5.808, "c": 14.346}, "sites": [["Ag", "3a", 0, 0, 0], ["Bi", "3a", 0, 0, 0.2533], ["Bi", "3a", 0, 0, 0.75], ["V", "3a", 0, 0, 0.4692], ["O", "9b", 0.0064, 0.7453, 0.3638], ["O", "9b", 0.0592, 0.2946, 0.5225]], "relaxed_in": "r²SCAN", "starting_structure": "a calculated one from the Alexandria database"}, "ground_state": {"method": "r²SCAN", "program": "dft", "energy_above_hull_meV_per_atom": 89, "magnetic_order": "none"}, "notes_on_the_results": {"notes": ["The k-mesh may be coarse for the vibrations. It wasn't refined further, since a small error in their forces would change the static permittivity by under 4%.", "Of the 26.3 that the ions add to the mean permittivity, 10.4 comes from the vibration at 135 cm⁻¹ (kinetic energy 44% O, 29% Bi, 15% Ag and 11% V), 3.74 from that at 200 cm⁻¹ (70% O and 21% V) and 2.74 from that at 118 cm⁻¹ (37% Ag, 36% Bi, 15% O and 13% V). The lowest vibration that adds 0.1 or more is at 47 cm⁻¹ (82% Ag and 13% Bi), and adds 0.32. The polar vibrations' mean frequency, weighted by what each adds and taken over inverse squares, is 139 cm⁻¹.", "The lowest optical vibration's kinetic energy is 82% Ag and 13% Bi, and the highest one's 94% O.", "The stiffness against its softest strain is too small, or too uncertain, to tell whether the structure is mechanically stable.", "The remaining notes are on the crystal's structure and ground state.", "By learned potentials' estimate, a mixture with Bi₃VO₇ (from OQMD, space group P-1), which is large and not calculated here, lies about 6 meV per atom below the lowest calculated mixture of competing phases. That is too little for an estimate to count, so the energy above the hull may be too low. The estimate rests on a structure that a learned potential relaxed, and DFT didn't."]}, "run_times": {"this_property": ["r²SCAN DFPT Γ-point phonons, permittivity and Born charges with their ground state (10 atoms, 5×5×5 k-mesh, further k-points of its own for the field's response): 31 s on 16 vCPUs (Intel Xeon)."]}}